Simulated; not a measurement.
{"formula": "BiMgO2F", "space_group": "P4mm", "property": "electronic permittivity and Born charges", "method": {"name": "HSE06 perturbation theory, with the ions held, on the structure from r²SCAN", "program": "dft", "known_error": "In our tests of HSE06 on 19 crystals without moments, the electronic permittivity was typically 2% from the measured one, and at worst 35% too low."}, "notes": ["The indices and the reflectance, at normal incidence, hold well below the gap and above the vibrations, and the polarisability is by Clausius and Mossotti's relation. A single permittivity is a mean over directions, and the single index and the reflectance follow from the mean electronic permittivity. The principal indices are listed lowest first, and the birefringence is their spread.", "Tensors have x along a and y in the plane of a and b, and a Born tensor is that of the atom at its site's listed position, with a row for each direction of the field.", "The structure's stability wasn't tested in HSE06.", "The values leave out spin–orbit coupling.", "The remaining notes are on the crystal's structure and ground state.", "With spin–orbit coupling a gap in r²SCAN is usually too narrow, so it needn't be nearer the real one than the gap without."], "values": {"electronic_permittivity": 3.64, "refractive_index": 1.91, "principal_refractive_indices": [1.725, 1.995, 1.995], "birefringence": 0.27, "reflectance_below_the_gap": 0.098, "electronic_polarisability_Å3_per_formula_unit": 7.95, "electronic_permittivity_tensor": [[3.98, 0, 0], [0, 3.98, 0], [0, 0, 2.97]], "born_charges_e": [{"site": "Bi", "mean": 3.91, "tensor": [[4.88, 0, 0], [0, 4.88, 0], [0, 0, 1.95]]}, {"site": "Mg", "mean": 1.98, "tensor": [[1.89, 0, 0], [0, 1.89, 0], [0, 0, 2.15]]}, {"site": "O", "mean": -2.22, "tensor": [[-3.61, 0, 0], [0, -1.72, 0], [0, 0, -1.34]]}, {"site": "F", "mean": -1.44, "tensor": [[-1.45, 0, 0], [0, -1.45, 0], [0, 0, -1.42]]}]}, "structure": {"cell": {"a": 3.836, "c": 4.833}, "sites": [["Bi", "1a", 0, 0, 0], ["Mg", "1b", 0.5, 0.5, 0.3704], ["O", "2c", 0.5, 0, 0.236], ["F", "1b", 0.5, 0.5, 0.7643]], "relaxed_in": "r²SCAN", "starting_structure": "a calculated one from the Open Quantum Materials Database"}, "ground_state": {"method": "r²SCAN", "program": "dft", "energy_above_hull_meV_per_atom": 2, "magnetic_order": "none"}, "notes_on_the_results": {"notes": ["The remaining notes are on the crystal's structure and ground state.", "Without spin–orbit coupling, a wide gap in r²SCAN of an oxide of Bi is typically within about 10% of the measured edge of absorption."]}, "run_times": {"this_property": ["HSE06 single point (5 atoms, 36 k-points): 6 s on 16 vCPUs (Intel Xeon).", "HSE06 DFPT permittivity and Born charges with their ground state (5 atoms, 36 k-points, further k-points of its own for the field's response): 15 s on 16 vCPUs (AMD EPYC).", "Together these used 5.6 vCPU-minutes."]}}